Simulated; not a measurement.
{"formula": "Y5Sc5Si6", "space_group": "Amm2", "property": "plasma frequency and Fermi velocity", "method": {"name": "r²SCAN", "program": "The DFT code and BoltzTraP2 26.3.1", "known_error": "In our tests on 28 metals, its plasma frequencies missed the measured ones by 13% in the median and were mostly too high, most of all in the magnets Fe and FeSn, at 1.7 and 2.6 times the measured."}, "notes": ["BoltzTraP2 interpolated the bands from 4908 irreducible k-points. The sums over the Fermi surface are at 300 K, without spin–orbit coupling. The plasma frequency is Drude's, unscreened. All electrons are taken to have one mean free path λ, which isn't calculated. Correlations that make electrons heavier are left out.", "These are the figures of the magnetic order that is given, and can change much with that order."], "caution": "The crystal's structure or ground state is in some doubt; see the notes after the results.", "values": {"plasma_frequency_eV": 1.8, "rms_fermi_velocity_1e5_m_per_s": 2.16, "resistivity_times_mean_free_path_1e-16_ohm_m2": 36.6, "lowest_plasma_frequency_eV": 1.69, "highest_plasma_frequency_eV": 1.88, "resistivity_times_mean_free_path_along_best_axis_1e-16_ohm_m2": 31.6, "resistivity_times_mean_free_path_along_worst_axis_1e-16_ohm_m2": 43.6, "spin_polarisation_of_current_percent": 25}, "structure": {"cell": {"a": 6.026, "b": 14.192, "c": 8.246}, "sites": [["Y", "2a", 0, 0, 0], ["Y", "4d", 0, 0.1216, 0.3723], ["Y", "4e", 0.5, 0.1226, 0.1266], ["Sc", "2b", 0.5, 0, 0.4979], ["Sc", "8f", 0.2507, 0.1662, 0.7475], ["Si", "2a", 0, 0, 0.648], ["Si", "2b", 0.5, 0, 0.8447], ["Si", "4d", 0, 0.1996, 0.0503], ["Si", "4e", 0.5, 0.1947, 0.4506]], "relaxed_in": "r²SCAN", "starting_structure": "a calculated one from the Materials Project"}, "ground_state": {"method": "r²SCAN", "program": "dft", "energy_above_hull_meV_per_atom": 9, "magnetic_order": "ferromagnetic", "kind_of_order_is_decided_in_this_method": false}, "notes_on_the_results": {"notes": ["The plasma frequency is 1.88 eV along c, 1.81 along a and 1.69 along b, with a root mean square of 1.80.", "The resistivity times λ is 31.6 × 10⁻¹⁶ Ω m² along a, 36.6 along c and 43.6 along b, with a harmonic mean of 36.6.", "The mean plasma frequency is 1.42 eV for the majority spin and 1.10 eV for the minority spin, which add in squares. In these sums the two spins have 0.29 and 0.29 states per eV and atom, with root-mean-square velocities of 2.41 and 1.87 × 10⁵ m/s. With one relaxation time, the current's spin polarisation is 25%, in favour of the majority spin.", "The remaining notes are on the crystal's structure and ground state.", "The magnetic order is undecided, since the lowest states are too close to rank with confidence. DFT often gives a metal weak moments that the real one lacks, so this one's may not be real."]}, "run_times": {"this_property": ["r²SCAN single point with band energies, 19 runs (16 atoms, 252 k-points, spin-polarised): from 61 s (bands at 52 k-points) to 3.1 min (bands at 702 k-points) on 16 vCPUs (AMD EPYC), summing to 42 min.", "BoltzTraP2, band interpolation and Boltzmann transport, 5 runs (16 atoms, 15 bands): from 4 s (106 irreducible k-points) to 31 s (1,853 irreducible k-points) on 4 vCPUs (AMD EPYC), summing to 53 s.", "BoltzTraP2, band interpolation and Boltzmann transport (16 atoms, 15 bands, 4,908 irreducible k-points): 2.5 min on 32 vCPUs (Intel Xeon).", "Together these used 13 vCPU-hours."]}}